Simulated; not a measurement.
{"formula": "Y5Mg24", "space_group": "I-43m", "property": "Bader charges", "method": {"name": "r²SCAN, with Bader's analysis of the density", "program": "our DFT code", "known_error": "In our tests on over 100 crystals, our DFT code's and VASP's mean charges of an element differed by 0.01 e in the median, and by about 0.3 e at most, in perchlorates, where our DFT code's match a calculation with all the electrons."}, "notes": ["Sites are numbered by element in the order of the structure's list, and are given only where an element's atoms differ by 0.05 e or more.", "A Bader charge is not an oxidation state: in a salt it's usually smaller, and in an alloy it also counts how the atoms share the space.", "Our own script averages the atoms' charges, and gives any maximum of the density on a bond between two like atoms of a non-metal or metalloid to those atoms.", "Electrons between the atoms, as in an electride, count as an atom's unless the density has a maximum there."], "caution": "Some of these results are doubtful; see the notes after them.", "values": {"mean_charges_e": {"Y": 1.13, "Mg": null}, "charges_of_unlike_sites_e": {"Y1": 1.21, "Y2": 1.11}, "mean_basin_volumes_Å3": {"Y": 22.6, "Mg": 21.7}, "electrons_outside_the_atoms_per_formula_unit": null}, "structure": {"cell": {"a": 11.255}, "sites": [["Y", "2a", 0, 0, 0], ["Y", "8c", 0.1876, 0.1876, 0.1876], ["Mg", "24g", 0.09, 0.09, 0.7189], ["Mg", "24g", 0.1438, 0.1438, 0.4683]], "relaxed_in": "r²SCAN", "starting_structure": "a calculated one from the Materials Project"}, "ground_state": {"method": "r²SCAN", "program": "our DFT code", "energy_above_hull_meV_per_atom": 10, "magnetic_order": "ferromagnetic", "kind_of_order_is_decided_in_this_method": false}, "notes_on_the_results": {"notes": ["The density has maxima away from the nuclei, whose 7.97 electrons per formula unit belong to no atom.", "Some are so faint that a small change of the density could remove them. Mg has +0.10 e with them and about −0.23 without, so its charge is not settled.", "The basins leave out 11% of the cell, where the density is under 0.001 electrons per bohr³ or belongs to no atom.", "The remaining notes are on the crystal's structure and ground state.", "The magnetic order is undecided, since the lowest states are too close to rank with confidence. DFT often gives a metal weak moments that the real one lacks, so this one's may not be real."]}, "run_times": {"this_property": ["Our DFT code, r²SCAN single point with Bader charges (29 atoms, 6×6×6 k-mesh, spin-polarised): 2.1 min on 16 vCPUs (AMD EPYC)."]}}